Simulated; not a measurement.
{"formula": "La4Ru2Zn", "space_group": "R-3m", "property": "plasma frequency and Fermi velocity", "method": {"name": "r²SCAN", "program": "The DFT code and BoltzTraP2 26.3.1", "known_error": "In our tests on 28 metals, its plasma frequencies missed the measured ones by 13% in the median and were mostly too high, most of all in the magnets Fe and FeSn, at 1.7 and 2.6 times the measured."}, "notes": ["BoltzTraP2 interpolated the bands from 319 irreducible k-points. The sums over the Fermi surface are at 300 K, without spin–orbit coupling. The plasma frequency is Drude's, unscreened. All electrons are taken to have one mean free path λ, which isn't calculated. Correlations that make electrons heavier are left out."], "structure": {"cell": {"a": 4.786, "c": 29.26}, "sites": [["La", "6c", 0, 0, 0.2061], ["La", "6c", 0, 0, 0.3853], ["Ru", "6c", 0, 0, 0.0883], ["Zn", "3a", 0, 0, 0]], "relaxed_in": "r²SCAN", "starting_structure": "a calculated one from the Alexandria database"}, "values": {"plasma_frequency_eV": 2.65, "rms_fermi_velocity_1e5_m_per_s": 3.14, "resistivity_times_mean_free_path_1e-16_ohm_m2": 23.3, "lowest_plasma_frequency_eV": 2.51, "highest_plasma_frequency_eV": 2.92, "resistivity_times_mean_free_path_along_best_axis_1e-16_ohm_m2": 18.4, "resistivity_times_mean_free_path_along_worst_axis_1e-16_ohm_m2": 27.0}, "ground_state": {"method": "r²SCAN", "program": "dft", "energy_above_hull_meV_per_atom": 91, "magnetic_order": "none"}, "notes_on_the_results": {"notes": ["The plasma frequency is 2.51 eV in the ab plane and 2.92 along c, with a root mean square of 2.65. On their own k-mesh, these sums have 0.76 states per eV and atom at the Fermi level.", "The resistivity times λ is 27.0 × 10⁻¹⁶ Ω m² in the ab plane and 18.4 along c, with a harmonic mean of 23.3."]}, "run_times": {"this_property": ["r²SCAN single point with band energies, 2 runs (7 atoms, 256 k-points): 25 s (bands at 50 k-points) and 34 s (bands at 132 k-points) on 4 vCPUs (Intel Xeon).", "r²SCAN single point with band energies, 3 runs (7 atoms, 256 k-points): from 10 s (bands at 319 k-points) to 24 s (bands at 320 k-points) on 16 vCPUs (Intel Xeon), summing to 48 s.", "BoltzTraP2, band interpolation and Boltzmann transport, 3 runs (7 atoms, 5 bands): from 3 s (50 irreducible k-points) to 4 s (132 irreducible k-points) on 4 vCPUs (AMD EPYC), summing to 10 s.", "Together these used 17 vCPU-minutes."]}}